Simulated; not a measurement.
{"formula": "Bi2Fe4O9", "space_group": "Pbam", "property": "a calculation that gave no result", "of": {"calculation": "magnetocrystalline anisotropy", "settings": {"functional": "r2SCAN", "self-consistent": false}}, "method": {"name": "magnetocrystalline anisotropy, for the crystal as relaxed in r²SCAN+U (U = 2.5 eV on Fe)", "program": "dft"}, "notes": ["The remaining notes are on the crystal's structure and ground state.", "A non-collinear magnetic order, of which none was calculated, may be lower.", "In our tests on oxides, the gap in r²SCAN with a U missed measured ones by 0.5 eV on average, and was about as often too wide as too narrow.", "r²SCAN+U can choose the wrong magnetic order, or give one to a crystal that really has none."], "caution": "The crystal's structure or ground state is in some doubt; see the notes after the results.", "structure": {"cell": {"a": 8.034, "b": 8.462, "c": 6.036}, "sites": [["Bi", "4g", 0.1795, 0.3245, 0], ["Fe", "4e", 0, 0, 0.2592], ["Fe", "4h", 0.1474, 0.6638, 0.5], ["O", "2d", 0, 0.5, 0.5], ["O", "4g", 0.1504, 0.0692, 0], ["O", "4h", 0.1339, 0.0932, 0.5], ["O", "8i", 0.1304, 0.7939, 0.2415]], "relaxed_in": "r²SCAN+U (U = 2.5 eV on Fe)", "starting_structure": "a measured one from the Crystallography Open Database"}, "ground_state": {"method": "r²SCAN+U", "program": "dft", "energy_above_hull_meV_per_atom": 0, "magnetic_order": "antiferromagnetic"}, "notes_on_the_results": {"notes": ["The anisotropy is not settled, since the spins' response to spin–orbit coupling comes out unstable. An unstable response may be the method's fault, or the calculated collinear order may be no minimum.", "The remaining notes are on the crystal's structure and ground state.", "In its magnetic order, a distortion shifts atoms by up to 0.01 Å, which is averaged out in the structure that is given."]}, "run_times": {"this_calculation": ["r²SCAN single point with force-theorem magnetic anisotropy, stopped by an error, 3 runs (60 atoms, 3×3×3 k-mesh, spin-polarised): 14 to 18 min each on 16 vCPUs (AMD EPYC), summing to 50 min."]}}